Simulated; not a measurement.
{"formula": "La2CoN2", "space_group": "I4/mmm", "property": "plasma frequency and Fermi velocity", "method": {"name": "r²SCAN", "program": "The DFT code and BoltzTraP2 26.3.1", "known_error": "In our tests on 28 metals, its plasma frequencies missed the measured ones by 13% in the median and were mostly too high, most of all in the magnets Fe and FeSn, at 1.7 and 2.6 times the measured."}, "notes": ["BoltzTraP2 interpolated the bands from 207 irreducible k-points. The sums over the Fermi surface are at 300 K, without spin–orbit coupling, averaged over magnetic domains. The plasma frequency is Drude's, unscreened. All electrons are taken to have one mean free path λ, which isn't calculated. Correlations that make electrons heavier are left out.", "These are the figures of the magnetic order that is given, and can change much with that order.", "The remaining notes are on the crystal's structure and ground state.", "r²SCAN can give a metal moments that are too large, or that the real one lacks, and can choose the wrong order.", "r²SCAN puts the magnetic metals Cr, Fe and Co too low in energy beside many of their compounds, so this crystal's energy above the hull may be too high."], "caution": "The crystal's structure or ground state is in some doubt; see the notes after the results.", "values": {"plasma_frequency_eV": 2.92, "rms_fermi_velocity_1e5_m_per_s": 4.12, "resistivity_times_mean_free_path_1e-16_ohm_m2": 25.0, "lowest_plasma_frequency_eV": 2.12, "highest_plasma_frequency_eV": 3.25, "resistivity_times_mean_free_path_along_best_axis_1e-16_ohm_m2": 20.5, "resistivity_times_mean_free_path_along_worst_axis_1e-16_ohm_m2": 44.1}, "structure": {"cell": {"a": 3.792, "c": 11.984}, "sites": [["La", "4e", 0, 0, 0.3562], ["Co", "2a", 0, 0, 0], ["N", "4e", 0, 0, 0.1518]], "relaxed_in": "r²SCAN", "starting_structure": "a calculated one from the Alexandria database"}, "ground_state": {"method": "r²SCAN", "program": "dft", "energy_above_hull_meV_per_atom": 57, "magnetic_order": "antiferromagnetic", "kind_of_order_is_decided_in_this_method": false}, "notes_on_the_results": {"notes": ["The plasma frequency is 3.25 eV in the ab plane and 2.12 along c, with a root mean square of 2.92. On their own k-mesh, these sums have 0.33 states per eV and atom at the Fermi level.", "The resistivity times λ is 20.5 × 10⁻¹⁶ Ω m² in the ab plane and 44.1 along c, with a harmonic mean of 25.0.", "The remaining notes are on the crystal's structure and ground state.", "The magnetic order is undecided, since the lowest states are too close to rank with confidence.", "A non-collinear magnetic order, of which none was calculated, is likely to be lower."]}, "run_times": {"this_property": ["r²SCAN single point with band energies, 3 runs (10 atoms, 512 k-points, spin-polarised): from 65 s (bands at 99 k-points) to 4.5 min (bands at 320 k-points) on 16 vCPUs (AMD EPYC), summing to 6.7 min.", "BoltzTraP2, band interpolation and Boltzmann transport, 2 runs (10 atoms, 8 bands): 4 s (99 irreducible k-points) and 4 s (207 irreducible k-points) on 4 vCPUs (Intel Xeon).", "Together these used 1.8 vCPU-hours."]}}